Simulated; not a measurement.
{"formula": "TlAlF4", "space_group": "I4/mcm", "property": "lattice thermal conductivity", "of": {"temperature_K": 300}, "method": {"name": "harmonic phonons by finite displacements in r²SCAN", "program": "Our DFT code for the forces and phonopy 4.13 for the interpolation, with our own scripts for the force constants and sums", "known_error": "In our tests of r²SCAN, 11 of 136 crystals with a measured structure had an imaginary mode, and in 7 crystals whose lowest mode was at 20i to 73i cm⁻¹, VASP's lay within 9 cm⁻¹ of it."}, "notes": ["The vibrations are calculated without spin–orbit coupling, which can shift them with such heavy atoms.", "The remaining notes are on the crystal's structure and ground state.", "Without spin–orbit coupling, the gap in r²SCAN of a halide of Tl or Pb is typically about 10% too narrow.", "With spin–orbit coupling a gap in r²SCAN is usually too narrow, so it needn't be nearer the real one than the gap without."], "caution": "Some of these results are doubtful; see the notes after them.", "structure": {"cell": {"a": 5.094, "c": 12.707}, "sites": [["Tl", "4b", 0, 0.5, 0.25], ["Al", "4c", 0, 0, 0], ["F", "8f", 0, 0, 0.1394], ["F", "8h", 0.2052, 0.7052, 0]], "relaxed_in": "r²SCAN", "starting_structure": "a calculated one from the Materials Project"}, "values": {"conductivity_W_per_m_K": null}, "ground_state": {"method": "r²SCAN", "program": "our DFT code", "energy_above_hull_meV_per_atom": 0, "magnetic_order": "none"}, "notes_on_the_results": {"notes": ["No conductivity was calculated, since the Boltzmann equation needs every phonon to be real.", "There are imaginary modes at 2 of the 4 wavevectors that were calculated. The lowest calculated mode is 55i cm⁻¹ at Γ. It has 98% of its kinetic energy on F. F moves furthest. So the crystal would distort at 0 K, unless zero-point motion prevents it. Heat can make such a structure stable, which harmonic phonons can't show."]}, "run_times": {"this_property": ["Our DFT code, r²SCAN single point, 29 runs: from 8 s (12 atoms, 72 k-points) to 31 s (24 atoms, 36 k-points) on 4 vCPUs (AMD EPYC), summing to 11 min.", "Our DFT code, r²SCAN DFPT permittivity and Born charges with their ground state (12 atoms, 75 k-points, further k-points of its own for the field's response): 9 s on 16 vCPUs (AMD EPYC).", "phonopy, phonon spectrum and thermal properties from given force constants (12 atoms): 4 s on 4 vCPUs (AMD EPYC).", "phonopy, phonon density of states from given force constants (12 atoms): 3 s on 4 vCPUs (AMD EPYC).", "Together these used 47 vCPU-minutes."]}}